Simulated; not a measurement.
{"formula": "KV2TeO8", "space_group": "C2/m", "property": "plasma frequency and Fermi velocity", "method": {"name": "r²SCAN", "program": "The DFT code and BoltzTraP2 26.3.1", "known_error": "In our tests on 28 metals, its plasma frequencies missed the measured ones by 13% in the median and were mostly too high, most of all in the magnets Fe and FeSn, at 1.7 and 2.6 times the measured."}, "notes": ["BoltzTraP2 interpolated the bands from 771 irreducible k-points. The sums over the Fermi surface are at 300 K, without spin–orbit coupling. The plasma frequency is Drude's, unscreened. All electrons are taken to have one mean free path λ, which isn't calculated. Correlations that make electrons heavier are left out."], "caution": "Some of these results are doubtful; see the notes after them.", "structure": {"cell": {"a": 8.708, "b": 5.711, "c": 7.771, "beta": 94.2}, "sites": [["K", "2a", 0, 0, 0], ["V", "4i", 0.3752, 0, 0.7074], ["Te", "2c", 0, 0, 0.5], ["O", "4i", 0.2272, 0, 0.5427], ["O", "4i", 0.3102, 0, 0.8958], ["O", "8j", 0.0152, 0.242, 0.3165]], "relaxed_in": "r²SCAN", "starting_structure": "a calculated one from the Alexandria database"}, "values": {"plasma_frequency_eV": 1.41, "rms_fermi_velocity_1e5_m_per_s": 2.5, "resistivity_times_mean_free_path_1e-16_ohm_m2": 62.0, "lowest_plasma_frequency_eV": 0.19, "highest_plasma_frequency_eV": 2.31, "resistivity_times_mean_free_path_along_best_axis_1e-16_ohm_m2": 22.9, "resistivity_times_mean_free_path_along_worst_axis_1e-16_ohm_m2": null}, "ground_state": {"method": "r²SCAN", "program": "dft", "energy_above_hull_meV_per_atom": 53, "magnetic_order": "none"}, "notes_on_the_results": {"notes": ["The plasma frequency is 2.31 eV along b, 0.74 at 2° from a and 0.19 at 2° from the normal to the ab plane, with a root mean square of 1.41. On their own k-mesh, these sums have 0.20 states per eV and atom at the Fermi level.", "The resistivity times λ is 22.9 × 10⁻¹⁶ Ω m² along b, 224 at 2° from a and 3000 at 2° from the normal to the ab plane, with a harmonic mean of 62.0. A product of over 999 isn't given as a value, since it is only rough, and the k-mesh's noise can make it far too low.", "A plasma frequency under 0.2 eV may be mostly the k-mesh's noise.", "The remaining notes are on the crystal's structure and ground state.", "The ground state's Fermi level lies about 0.3 eV above a gap of about 2.3 eV, with 1 electron between them for every 12 atoms, and about 0.6 eV below a gap of about 0.4 eV, with 1 hole between them for every 12 atoms."]}, "run_times": {"this_property": ["r²SCAN single point with band energies, 5 runs (12 atoms, 240 k-points): from 9 s to 26 s (both of those: bands at 320 k-points) on 16 vCPUs, summing to 87 s.", "BoltzTraP2, band interpolation and Boltzmann transport, 3 runs (12 atoms, 1 band): from 2 s (113 irreducible k-points) to 4 s (771 irreducible k-points) on 4 vCPUs (AMD EPYC), summing to 8 s.", "Together these used 24 vCPU-minutes."]}}